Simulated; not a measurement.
{"formula": "CoGa2I8", "space_group": "C2/m", "property": "relaxed structure and formation energy", "method": {"name": "r²SCAN+U+rVV10 (U = 2.3 eV on Co)", "program": "our DFT code", "known_error": "On oxides and halides with a U in our tests, it missed measured formation enthalpies by 0.03 eV per atom and volumes by 2% on average. Its competing phases and elements may have used any of our builds. Put on one zero, their energies agreed within 0.13 meV per atom in nine of ten, but about one magnetic run in fifty ended in another state."}, "notes": ["A learned potential took the relaxation's first steps, and DFT finished it. No distortion of lower symmetry was looked for, except any that an order of spins or orbitals brings, so the crystal may be unstable against one.", "The values with spin–orbit coupling rest on a further run, with no atom moved and the spins started along c. All the others leave it out. In our tests on six compounds, our DFT code and VASP differed by 0.01 eV per atom on average in the coupling's effect on the formation energy.", "The hull is built from a list of measured and predicted phases of these elements, in the same method. Most of those were relaxed by a learned potential and then loosely by DFT, which in a few left the potential's cell as it was.", "The energies of the metals with a U, and of O₂, F₂ and Cl₂, each have a shift that is fitted to measured formation enthalpies.", "A label such as I1 counts that element's sites, in the structure's order.", "The formation energy is relative to Co's fitted energy, α-Ga and solid I₂.", "Our list of phases has no other structure of this formula, so none was compared.", "Its gap is called direct or indirect in the zone of the magnetic cell, which is twice as large as the crystal's primitive cell and folds its bands.", "In our tests on five chlorides and bromides, the gap in r²SCAN with a U was up to 1.5 eV too narrow.", "With spin–orbit coupling a gap in r²SCAN+U+rVV10 is usually too narrow, so it needn't be nearer the real one than the gap without.", "r²SCAN+U+rVV10 can choose the wrong magnetic order, or give one to a crystal that really has none."], "caution": "Some of these results are doubtful; see the notes after them.", "structure": {"cell": {"a": 14.354, "b": 8.623, "c": 6.754, "beta": 91}, "sites": [["Co", "2a", 0, 0, 0], ["Ga", "4i", 0.1739, 0, 0.6124], ["I", "4i", 0.1744, 0, 0.2337], ["I", "4i", 0.3414, 0, 0.7275], ["I", "8j", 0.0795, 0.2273, 0.7635]], "relaxed_in": "r²SCAN+U+rVV10 (U = 2.3 eV on Co)", "before_relaxation": {"source": "a calculated one from the Alexandria database", "space_group": "C2/m", "cell": {"a": 13.131, "b": 10.957, "c": 7.029, "beta": 92.22}, "sites": [["Co", "2a", 0, 0, 0], ["Ga", "4i", 0.2045, 0, 0.6477], ["I", "4i", 0.1944, 0, 0.2827], ["I", "4i", 0.3882, 0, 0.7723], ["I", "8j", 0.0897, 0.1677, 0.8087]]}}, "values": {"formation_energy_eV_per_atom": -0.461, "energy_above_hull_meV_per_atom": 9, "band_gap_eV": 1.96, "gap_is_direct": false, "least_direct_gap_eV": 1.99, "density_g_per_cm3": 4.82, "volume_Å3_per_atom": 37.99, "magnetic_order": "antiferromagnetic", "kind_of_order_is_decided_in_this_method": true, "net_moment_μB_per_formula_unit": 0.0, "formation_energy_with_spin_orbit_eV_per_atom": -0.449, "band_gap_with_spin_orbit_eV": 1.67, "dimensions_of_bonding": 1, "is_polar": false, "nearest_neighbours_Å": {"Ga–I": 2.51, "Co–I": 2.79}, "neighbours": {"Co": "6 I (4 at 2.79 and 2 at 2.94 Å) [CoI₆ octahedron]", "Ga": "4 I (1 at 2.51, 1 at 2.56 and 2 at 2.60 Å) [GaI₄ tetrahedron, angles 98 to 114°]", "I1": "1 Ga at 2.56 Å and 1 Co at 2.94 Å (Ga–I–Co 121°)", "I2": "1 Ga at 2.51 Å", "I3": "1 Ga at 2.60 Å and 1 Co at 2.79 Å (Ga–I–Co 85°)"}, "shortest_distances_of_other_pairs_Å": {"Co–Ga": 3.65}, "lowest_mixture_of_other_formulas": [{"formula": "GaI3", "space_group": "P2_1/c", "share_of_atoms": 0.727, "formation_energy_eV_per_atom": -0.543, "structure_is_from": "the Materials Project"}, {"formula": "CoI2", "space_group": "P-3m1", "share_of_atoms": 0.273, "formation_energy_eV_per_atom": -0.276, "structure_is_from": "the Materials Project"}], "energy_above_that_mixture_meV_per_atom": 9}, "notes_on_the_results": {"notes": ["The lowest orders that were compared lie within 1 meV per magnetic atom of each other, so in this method the crystal would order only below about 10 K, if at all, unless other pairs of spins couple more strongly.", "The crystal's relaxation moved far from the starting structure.", "Through its 6 I, Co shares edges with 2 Ga, and corners with 2 Ga. Through its 4 I, Ga shares an edge with 1 Co, and a corner with 1 Co.", "The strongest bonds, judged by their lengths, form chains, and the shortest contact between those is I–I at 4.15 Å.", "Occupations of the d shells' natural orbitals, out of 1 for each spin, with U = 2.3 eV on Co: Co, majority 1.00 × 5 and minority 1.00, 0.99, 0.21, 0.14, 0.04.", "The electrons with a U may settle in several states, and this is the lowest that a search found in this cell.", "Its band edges weren't searched for again with spin–orbit coupling, so its gap with that may be too wide."]}, "run_times": {"relaxation_and_ground_state": ["The learned potential PET-OMat, first guess at the structure, which DFT may not use (11 atoms): 7 s on 4 vCPUs (AMD EPYC).", "Our DFT code, r²SCAN+U+rVV10 single point, 8 runs (11 atoms): from 13 s (24 k-points, light settings) to 86 s (24 k-points, spin-polarised) on 4 vCPUs (Intel Xeon), summing to 5.4 min.", "Our DFT code, r²SCAN+U+rVV10 single point, 13 runs (spin-polarised, light settings): from 8 s (22 atoms, 16 k-points) to 44 s (22 atoms, 3×3×3 k-mesh) on 16 vCPUs, summing to 4.6 min.", "Our DFT code, r²SCAN+U+rVV10 search for the lowest filling of the orbitals, 3 runs (spin-polarised, light settings): from 2.2 min to 12 min (both of those: 11 atoms, 9 k-points) on 4 vCPUs (Intel Xeon), summing to 17 min.", "Our DFT code, r²SCAN+U+rVV10 relaxation, 5 runs (spin-polarised): from 19 s (11 atoms, 24 k-points, 2 steps) to 70 s (11 atoms, 24 k-points, 13 steps) on 16 vCPUs, summing to 3.6 min.", "Our DFT code, r²SCAN+U+rVV10 single point with band energies, 4 runs (22 atoms, spin-polarised): from 23 s (45 k-points, bands at 11 k-points) to 1.8 min (45 k-points, bands at 51 k-points) on 16 vCPUs, summing to 3.5 min.", "Our DFT code, r²SCAN+U+rVV10+SOC single point with band energies (22 atoms, 12 k-points, bands at 11 k-points): 3.7 min on 16 vCPUs (Intel Xeon).", "Together these used 5.6 vCPU-hours."]}}